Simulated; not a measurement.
{"formula": "Sr4Au3Ge", "space_group": "Pmm2", "property": "orbital make-up of the electronic states", "method": {"name": "r²SCAN, with Löwdin's projections of the states", "program": "our DFT code", "known_error": "In our tests on 61 crystals, our DFT code and VASP agreed within 0.05 eV on a centre and 1 point on a share nine times in ten, but another choice of orbitals often changes a share by 10 to 60% of itself, and typically moves a centre by 0.1 eV, or by 0.3 for an early metal's d and 0.7 for a metal's p."}, "notes": ["Our DFT code projects the states on free atoms' orbitals, made orthogonal by Löwdin's method, and our own script averages over energy, so counts and shares are approximate.", "A shell's centre is the mean energy of the middle 80% of its filled states, over all its element's atoms, and its marks are the means around their 10% and 90% points. Its count includes its share of the bonds, so a formally empty shell has one too.", "Energies are from the Fermi level, and states are counted down to −12 eV, or −17 for Ge 4s and Ge 4p. A shell may have gaps between its marks, so its centre is a mean and needn't be a level. Weight in a distant band can pull a mark far out, and the centre too.", "Densities of states are of both spins, and are converged to about 5%, except beside narrow peaks and in dips. Those at the Fermi level are averaged over about 0.1 eV, so beside a steep edge they take in its tail.", "The rest of the states lies in shells that aren't named, such as most elements' outer s, or in no orbital, as between the atoms. Most metals' empty p shells aren't projected on, so their neighbours' counts and shares take in part of that weight.", "The empty d shell of Sr is projected on for the shares, and not for the counts.", "The d shell of Sr is wide enough to take in part of the neighbours' states, so its weight at the Fermi level can be too high.", "These states are calculated without spin–orbit coupling, which would split Au 5d."], "values": {"filled_shells": {"Au 5d": {"electrons_per_atom": 9.8, "centre_eV": -4.67, "lower_mark_eV": -5.5, "upper_mark_eV": -4.0}, "Ge 4s": {"electrons_per_atom": 1.8, "centre_eV": -7.81, "lower_mark_eV": -8.5, "upper_mark_eV": -3.8}, "Ge 4p": {"electrons_per_atom": 3.9, "centre_eV": -1.38, "lower_mark_eV": -4.2, "upper_mark_eV": -0.2}}, "states_at_the_fermi_level_per_eV_per_atom": 0.71, "mean_states_per_eV_per_atom_in_ranges_from_the_fermi_level": {"−1.5 to 0 eV": 0.48, "−0.3 to 0 eV": 0.57, "0 to 0.3 eV": 0.66, "0 to 1.5 eV": 0.61}, "shares_at_the_fermi_level_percent": {"Sr 4d": 44, "Ge 4p": 25, "Au 5d": 3, "the rest": 28}, "states_at_the_fermi_level_per_eV_per_atom_of_its_element": {"Sr 4d": 0.62, "Au 5d": 0.049, "Ge 4s": 0.014, "Ge 4p": 1.43}}, "structure": {"cell": {"a": 4.349, "b": 4.655, "c": 11.648}, "sites": [["Sr", "1a", 0, 0, 0], ["Sr", "1b", 0, 0.5, 0.2707], ["Sr", "1c", 0.5, 0, 0.4926], ["Sr", "1d", 0.5, 0.5, 0.7779], ["Au", "1a", 0, 0, 0.7104], ["Au", "1b", 0, 0.5, 0.56], ["Au", "1c", 0.5, 0, 0.2087], ["Ge", "1d", 0.5, 0.5, 0.0603]], "relaxed_in": "r²SCAN", "starting_structure": "a calculated one from the Alexandria database"}, "ground_state": {"method": "r²SCAN", "program": "our DFT code", "energy_above_hull_meV_per_atom": 52, "magnetic_order": "none"}, "notes_on_the_results": {"notes": ["Within 1.5 eV of the Fermi level the density of states, per eV and atom and averaged over about 0.1 eV, is highest (0.76) at +0.05 eV. Within 1.5 eV of the Fermi level it is lowest (0.29) at −0.90 eV."]}, "run_times": {"this_property": ["Our DFT code, r²SCAN single point with density of states, 2 runs (8 atoms, 192 k-points, 1,260-point k-mesh for the density of states): 42 to 44 s each on 16 vCPUs (AMD EPYC).", "Of these, the runs added for the analysis of the shells (methods run: r²SCAN) used 11 vCPU-minutes.", "Of these, the runs added for the analysis of the Fermi level (methods run: r²SCAN) used 12 vCPU-minutes.", "A calculation may also rest on runs that weren't added for it."]}}